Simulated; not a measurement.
{"step": "Ge• + H₂ → Ge–H + H", "site": "a dangling bond on Ge, backed by three Ge", "place": "0.9 Å into the Ge from interface 2, Ge(001) under nitrided GeO₂", "stack": "nitrided GeO₂ on Ge(001)", "series": ["the step X• + H₂ → X–H + H (X is the site's own atom), at the dangling bonds in a stack of nitrided GeO₂ on Ge(001)"], "model": "The clean cell has 193 atoms and is 11.4 × 11.4 Å in the plane. It repeats 17 Å of Ge and 11 Å of amorphous GeO₂, with no vacuum. In the plane the Ge has r²SCAN's lattice constant (a = 5.677 Å). The film is one small, fully bonded network of about 3.6 g/cm³, which stands in for the glass. It has five N atoms near interface 1 and three near interface 2, but its band edges and permittivity are taken as the pure oxide's. The channel's atoms with one, two and three bonds to O or N number 1, 7 and 0 at interface 1, and 4, 3 and 1 at interface 2. The cell is one of 48 networks that were annealed by switching bonds under a model of springs, with four H atoms on chosen sorts of site. The learned potential PET-MAD relaxed the lowest, and r²SCAN chose among eight for a low energy, a clean gap, a small field in the channel and a usual density. The cell was aged until 47 anneals and pushes with PET-MAD proposed nothing that r²SCAN put 0.01 eV lower. r²SCAN then relaxed its atoms and its period. A real interface has many local structures, and this is only one.", "method": "Plane-wave PAW DFT in our DFT code, with waves that fade out about a cutoff of 510 eV and end at 561, the one k-point (¼, ¼, ¼) and 0.01 eV of Gaussian smearing. A model of springs sketched routes for this step, with its possible partners and the sides from which they meet. A learned potential followed those, and proposed 2 routes. The meta-GGA r²SCAN took a single point at each one's top, and relaxed the ends of each, with all atoms free in a fixed lattice. It ran a climbing-image nudged elastic band of five inner images on 1 of them. The screened hybrid HSE06 then relaxed that route's ends and band again. The values in the double range-separated hybrid HISS and the long-range corrected hybrid LC-ωPBE are single points on HSE06's structures. The values in r²SCAN+rVV10 and the GGA RPBE are single points on r²SCAN's structures. The periodic images of each stage's fitted dipole are removed by this study's own model of layered dielectrics. Every functional's start, top and end were solved with a search for lower electronic states. This is one step at one site of one model, and another mechanism can be lower. The energies have no vibrations, tunnelling or temperature.", "known_errors": "Against 10 measured activation energies of H₂'s reaction with dangling bonds and of the H's loss, with zero-point terms, HSE06 was 0.35 eV off on average (16% of their size). That missed our marks, but beat predicting no change between like cases. The others' mean misses were: HISS 0.36 eV (17%), r²SCAN 0.39 eV (18%). At the Si and Ge of a channel, its barriers counted from H₂ in the gas were on average 0.33 eV too low (21%), and its energies to free an H atom 0.48 eV too high (18%). Some of the measured barriers count from H₂ dissolved in the oxide, which could move that first error by 0.1 eV (6%) either way. Those are all in Si, SiGe, SiC or SiO₂, and no other material's, passivant's or step's energy was checked. In 162 cases drawn at random, a wider search from another seed found a top over 0.1 eV lower in r²SCAN for 11, by up to 1.05 eV (65% of its barrier). In 124 cases, VASP's r²SCAN barrier on the same structures differed by 0.01 eV on average (0.9%). A site alone was relaxed once from the clean stack's structure, with no search for lower forms. ", "notes": ["In HSE06 and r²SCAN the H that is given off ends bonded to Ge14, and not as a free atom."], "conventions": "The reaction energy is the end's less the start's. Each is this route's own local minimum, with the reactants or the products side by side, and their lowest form can lie well under it. Atoms keep their numbers in the clean stack, but for added ones and the site's own H, which follow those, and z runs across the layers. Each near atom is given in one periodic image, so a bond may cross the cell's edge. An IAO charge is an atom's charge in our DFT code's intrinsic atomic orbitals.", "bonds_in_HSE06": {"broken": ["Ge14–Ge22", "H194–H195"], "formed": ["Ge8–H194", "Ge14–H195"]}, "barrier_eV": {"HSE06": 1.64, "HISS": 1.58, "LC-ωPBE": 1.47, "r²SCAN": 1.63, "r²SCAN+rVV10": 1.62, "RPBE": 1.86}, "reverse_barrier_eV": {"HSE06": 0.79, "HISS": 0.76, "LC-ωPBE": 0.78, "r²SCAN": 0.77, "r²SCAN+rVV10": 0.75, "RPBE": 0.87}, "reaction_energy_eV": {"HSE06": 0.85, "HISS": 0.81, "LC-ωPBE": 0.69, "r²SCAN": 0.85, "r²SCAN+rVV10": 0.87, "RPBE": 0.99}, "eV over the neutral dangling bond alone and H₂ in the gas": {"start": {"HSE06": 0.07, "HISS": 0.04, "LC-ωPBE": 0.05, "r²SCAN": 0.0, "r²SCAN+rVV10": -0.11, "RPBE": 0.25}, "top": {"HSE06": 1.71, "HISS": 1.62, "LC-ωPBE": 1.52, "r²SCAN": 1.62, "r²SCAN+rVV10": 1.51, "RPBE": 2.12}, "end": {"HSE06": 0.92, "HISS": 0.85, "LC-ωPBE": 0.74, "r²SCAN": 0.85, "r²SCAN+rVV10": 0.76, "RPBE": 1.25}}, "eV over the neutral passivated site alone and a free H atom": {"start": {"HSE06": -1.58, "HISS": -1.49, "LC-ωPBE": -1.33, "r²SCAN": -1.76, "r²SCAN+rVV10": -1.83, "RPBE": -1.74}, "top": {"HSE06": 0.06, "HISS": 0.09, "LC-ωPBE": 0.14, "r²SCAN": -0.13, "r²SCAN+rVV10": -0.21, "RPBE": 0.12}, "end": {"HSE06": -0.73, "HISS": -0.67, "LC-ωPBE": -0.64, "r²SCAN": -0.9, "r²SCAN+rVV10": -0.96, "RPBE": -0.74}}, "reaction_energy_between_the_separated_parts_eV": {"HSE06": 1.65, "HISS": 1.53, "LC-ωPBE": 1.38, "r²SCAN": 1.76, "r²SCAN+rVV10": 1.72, "RPBE": 1.99}, "agreement_of_the_functionals": {"spread_of_the_barrier": "0.39 eV, or 24% of HSE06's barrier", "all_give_the_reaction_energy_one_sign": true}, "paths": {"HSE06": {"distance_along_it_angstrom": [0.0, 0.76, 1.54, 2.25, 2.88, 3.81, 4.58], "uncorrected_energy_eV": [0.0, 0.06, 0.21, 0.52, 1.64, 1.4, 0.85], "lengths_angstrom": {"Ge8–H194": [3.35, 2.72, 2.38, 2.05, 1.55, 1.51, 1.52], "Ge14–Ge22": [2.46, 2.45, 2.45, 2.43, 2.43, 2.54, 3.13], "Ge14–H195": [3.65, 3.56, 3.22, 3.01, 2.94, 2.14, 1.57], "H194–H195": [0.75, 0.75, 0.75, 0.76, 1.54, 2.37, 2.74]}}, "r²SCAN": {"distance_along_it_angstrom": [0.0, 0.78, 1.43, 2.31, 2.98, 3.86, 4.6], "uncorrected_energy_eV": [0.0, 0.06, 0.18, 0.56, 1.63, 1.22, 0.85], "lengths_angstrom": {"Ge8–H194": [3.38, 2.77, 2.42, 2.02, 1.55, 1.52, 1.52], "Ge14–Ge22": [2.46, 2.46, 2.45, 2.43, 2.43, 2.62, 3.11], "Ge14–H195": [3.67, 3.59, 3.3, 3.0, 2.88, 1.91, 1.57], "H194–H195": [0.75, 0.74, 0.75, 0.76, 1.6, 2.21, 2.75]}}}, "hydrogen's_vibrations_in_r²SCAN": {"moving_atoms_with_all_others_held": ["H194", "H195"], "harmonic_modes_per_cm": {"start": [214, 246, 298, 333, 336, 4350], "top": ["618i", 141, 214, 413, 593, 1963], "end": [509, 541, 571, 646, 1880, 2185], "H₂ in the gas": [4437]}, "zero_point_energy_to_add_eV": {"barrier": {"H": -0.152, "D": -0.108}, "top_over_H₂_in_the_gas": {"H": -0.07, "D": -0.05}, "reverse_barrier": {"H": -0.186, "D": -0.132}, "reaction_energy": {"H": 0.034, "D": 0.024}}}, "rates": {"about": "Estimates as (kT/h) exp(−barrier/kT), with any zero-point term above, and with no entropy or tunnelling. They are for atoms that already lie as at that end, so the supply of a reactant isn't in them. A barrier under 0.15 eV has none, nor has a path with no top between its ends, or an end that is held or that lies over a dip. The isotope ratio is from the harmonic partition functions of the modes above. An error of 0.1 eV is a factor of 18 at 125 °C, and of 6 at 400 °C.", "forward at 125 °C": {"log10_per_second": {"HSE06": -5.9, "HISS": -5.2, "LC-ωPBE": -3.8, "r²SCAN": -5.8, "r²SCAN+rVV10": -5.7, "RPBE": -8.7}, "spread_in_decades": 4.9, "rate_over_that_with_D_for_every_moving_H": 4.8}, "forward at 400 °C": {"log10_per_second": {"HSE06": 2.0, "HISS": 2.5, "LC-ωPBE": 3.3, "r²SCAN": 2.1, "r²SCAN+rVV10": 2.2, "RPBE": 0.4}, "spread_in_decades": 2.9, "rate_over_that_with_D_for_every_moving_H": 2.8}, "reverse at 125 °C": {"log10_per_second": {"HSE06": 5.3, "HISS": 5.7, "LC-ωPBE": 5.4, "r²SCAN": 5.5, "r²SCAN+rVV10": 5.8, "RPBE": 4.3}, "spread_in_decades": 1.5, "rate_over_that_with_D_for_every_moving_H": 3.7}, "reverse at 400 °C": {"log10_per_second": {"HSE06": 8.6, "HISS": 8.8, "LC-ωPBE": 8.7, "r²SCAN": 8.8, "r²SCAN+rVV10": 8.9, "RPBE": 8.0}, "spread_in_decades": 0.9, "rate_over_that_with_D_for_every_moving_H": 2.1}}, "electrons_in_HSE06": {"gap of Ge, eV": 0.67, "start": {"iao_charges": {"H194": -0.04, "H195": 0.05, "Ge8": 0.06}, "hirshfeld_spins": {"Ge8": 0.47, "Ge1": 0.08}, "localised orbitals over the valence edge of Ge": [{"eV": -0.62, "spin": "up", "filling": 1.0, "largest_shares": {"Ge8": 0.27, "Ge14": 0.06, "Ge1": 0.05, "Ge22": 0.05}}, {"eV": 0.46, "spin": "down", "filling": 0.0, "largest_shares": {"Ge8": 0.29, "Ge1": 0.08, "Ge14": 0.06}}]}, "top": {"iao_charges": {"H194": -0.02, "H195": 0.0, "Ge8": 0.08}, "hirshfeld_spins": {"H195": 0.63}}, "end": {"iao_charges": {"H194": -0.03, "H195": -0.05, "Ge8": 0.07}, "hirshfeld_spins": {"Ge22": 0.41}, "localised orbitals over the valence edge of Ge": [{"eV": 0.48, "spin": "down", "filling": 0.0, "largest_shares": {"Ge22": 0.31, "Ge30": 0.05}}]}}, "ends_in_HSE06": {"start": [{"atom": "H194", "bonds_angstrom": {"H195": 0.747}}, {"atom": "H195", "bonds_angstrom": {"H194": 0.747}}, {"atom": "Ge8", "bonds_angstrom": {"Ge11": 2.472, "Ge14": 2.484, "Ge1": 2.585}, "bond_angles_degrees": [100.9, 105.1, 108.7]}], "end": [{"atom": "H194", "bonds_angstrom": {"Ge8": 1.518}}, {"atom": "H195", "bonds_angstrom": {"Ge14": 1.565}}, {"atom": "Ge8", "bonds_angstrom": {"H194": 1.518, "Ge11": 2.456, "Ge14": 2.457, "Ge1": 2.505}, "bond_angles_degrees": [95.9, 105.4, 105.8, 108.8, 115.2, 125.6]}]}, "near_atoms_in_HSE06_angstrom": {"start": {"H195": [-0.62, -0.44, -0.55], "H194": [-0.82, 0.09, -0.06], "Ge8": [2.3, 0.77, 0.92], "O188": [0.58, 0.23, -2.79], "Ge14": [0.41, 1.61, 2.29], "O184": [-0.5, -2.91, -0.59], "O163": [2.48, -1.25, -1.3], "O166": [-2.93, 1.71, 0.21], "O144": [-1.87, 1.66, -2.56], "Ge15": [-2.51, -1.3, 2.13], "Ge7": [-1.44, -3.19, 0.87], "Ge137": [2.25, -0.29, -2.76], "Ge136": [-0.25, 1.71, -3.26], "N106": [-1.07, 3.52, -0.56], "Ge119": [-2.48, 2.61, -1.22], "Ge23": [-1.06, 0.11, 3.6], "Ge5": [-0.69, 3.52, 1.24], "Ge4": [-3.86, 0.32, 0.83], "Ge11": [3.14, -1.06, 2.36], "O185": [3.0, 1.29, -2.71], "O147": [-1.04, -2.83, -3.22], "Ge1": [4.18, 2.54, 0.92], "Ge22": [1.77, 2.98, 3.82], "Ge111": [4.6, 1.7, -2.16], "O182": [5.2, 0.11, -1.84]}, "top, those over 0.1 Å from the start": {"H195": [0.0, 0.0, 0.0], "H194": [1.46, 0.44, -0.25], "Ge8": [2.25, 0.83, 1.03], "Ge14": [0.4, 1.67, 2.39], "O163": [2.54, -1.31, -1.36]}, "end, those over 0.1 Å from the start": {"H195": [-0.52, 0.46, 0.65], "H194": [2.01, 0.59, -0.39], "Ge8": [2.38, 0.88, 1.05], "Ge14": [0.08, 1.3, 1.82], "O163": [2.53, -1.33, -1.37], "N106": [-1.13, 3.6, -0.55]}}, "run_times": ["r²SCAN relaxation in our DFT code (193 atoms): 110 s on 16 vCPUs (AMD EPYC).", "r²SCAN single point with a search for lower states in our DFT code (193 atoms): 179 s on 16 vCPUs (AMD EPYC).", "sketches of the reaction's routes from a model of springs: 3 s on 2 vCPUs (AMD EPYC).", "searches for saddles and their ends with a learned potential, and not DFT (194 atoms): 47 s on one shared H100.", "r²SCAN single point in our DFT code, 2 runs (194 atoms): 101 to 106 s each on 16 vCPUs (AMD EPYC).", "r²SCAN relaxation of a reaction's end in our DFT code, 4 runs (194 atoms): 251 to 682 s each on 16 vCPUs (AMD EPYC, Intel Xeon).", "r²SCAN elastic band in our DFT code (194 atoms): 2,967 s on 32 vCPUs (AMD EPYC 9755).", "r²SCAN single point with a search for lower states in our DFT code, 4 runs (192 to 194 atoms): 16 to 23 s each on one H100.", "r²SCAN relaxation of a reaction's end in our DFT code (192 atoms): 15 s on one H100.", "HSE06 relaxation in our DFT code (193 atoms): 240 s on 32 vCPUs (AMD EPYC).", "HSE06 single point with a search for lower states in our DFT code, 5 runs (192 to 194 atoms): 44 to 58 s each on one H100.", "HSE06 relaxation of a reaction's end in our DFT code, 3 runs (192 to 194 atoms): 23 to 33 s each on one H100.", "HSE06 elastic band in our DFT code (194 atoms): 255 s on one H100.", "HISS single point with a search for lower states in our DFT code, 5 runs (192 to 194 atoms): 61 to 98 s each on one H100.", "RPBE single point with a search for lower states in our DFT code, 4 runs (192 to 194 atoms): 13 to 15 s each on one H100.", "RPBE single point with a search for lower states in our DFT code (193 atoms): 207 s on 16 vCPUs (AMD EPYC).", "r²SCAN+rVV10 single point with a search for lower states in our DFT code, 4 runs (192 to 194 atoms): 19 to 25 s each on one H100.", "r²SCAN+rVV10 single point with a search for lower states in our DFT code (193 atoms): 279 s on 16 vCPUs (AMD EPYC).", "LC-ωPBE single point with a search for lower states in our DFT code, 4 runs (192 to 194 atoms): 98 to 116 s each on one H100.", "LC-ωPBE single point with a search for lower states in our DFT code (193 atoms): 3,825 s on 32 vCPUs (Intel Xeon).", "r²SCAN displacements of hydrogen in our DFT code, 3 runs (194 atoms): 1,371 to 1,972 s each on 16 vCPUs (AMD EPYC 9755, Intel Xeon)."]}